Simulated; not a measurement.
{"formula": "Ba2Sr3As4", "space_group": "P2_1/c", "property": "spin–orbit splittings at the band edges", "method": {"name": "r²SCAN with spin–orbit coupling", "program": "dft", "known_error": "In our tests on 11 semiconductors with no atom heavier than tellurium, r²SCAN's split-off energies were typically 5% under the measured ones (in Carrier and Wei, arXiv:cond-mat/0403409), while its gaps are usually too narrow, and its spin splittings have had only one test against measurement (Sakano et al., arXiv:1205.3005)."}, "notes": ["The bands, and so the gap, were made self-consistent with spin–orbit coupling, with no atom moved.", "The crystal has an inversion, which with time reversal keeps every level twofold, so no band's spins are split.", "Coordinates of k are in the reciprocal axes of the conventional cell."], "caution": "The crystal's structure or ground state is in some doubt; see the notes after the results.", "values": {"r²SCAN_gap_without_the_coupling_eV": 0.96, "r²SCAN_gap_with_the_coupling_eV": 0.94, "valence_top_at": "near k = (0.01, 0, 0.36)", "conduction_bottom_at": "near k = (0, 0.44, 0)", "valence_spin_splitting_meV": 0, "valence_spin_splitting_coefficient_α_eV_Å": 0, "conduction_spin_splitting_meV": 0, "conduction_spin_splitting_coefficient_α_eV_Å": 0}, "structure": {"cell": {"a": 8.911, "b": 8.352, "c": 8.284, "beta": 114.13}, "sites": [["Ba", "4e", 0.3058, 0.1785, 0.4529], ["Sr", "2a", 0, 0, 0], ["Sr", "4e", 0.2854, 0.6516, 0.288], ["As", "4e", 0.003, 0.1085, 0.6097], ["As", "4e", 0.3954, 0.5349, 0.6785]], "relaxed_in": "r²SCAN+rVV10", "starting_structure": "a guess, made by putting other elements into another crystal's structure, and relaxing or resizing it with learned potentials"}, "ground_state": {"method": "r²SCAN+rVV10", "program": "dft", "energy_above_hull_meV_per_atom": 0, "magnetic_order": "none"}, "notes_on_the_results": {"notes": ["Without the coupling, neither edge is a threefold level that lies clear of the other bands, so no split-off energy is given.", "The remaining notes are on the crystal's structure and ground state.", "At its size, the gap in r²SCAN+rVV10 is typically 20 to 40% too narrow, by our tests, and can be under half the real one."]}, "run_times": {"this_property": ["r²SCAN single point (18 atoms, 16 k-points): 13 s on 4 vCPUs (Intel Xeon).", "r²SCAN single point (18 atoms, 72 k-points): 20 s on 16 vCPUs (Intel Xeon).", "r²SCAN single point with band energies, 4 runs (18 atoms, 16 k-points): from 10 s (bands at 20 k-points) to 20 s (bands at 55 k-points) on 16 vCPUs (Intel Xeon), summing to 61 s.", "r²SCAN single point with band energies, 2 runs (18 atoms, 16 k-points): 24 s (bands at 5 k-points) and 25 s (bands at 10 k-points) on 4 vCPUs (Intel Xeon).", "r²SCAN+SOC single point with band energies (18 atoms, 16 k-points, with a search for the band edges): 24 min on 16 vCPUs (AMD EPYC).", "Together these used 6.8 vCPU-hours."]}}